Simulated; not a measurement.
{"formula": "LaCr2Al20", "space_group": "Fd-3m", "property": "surface energy and work function", "of": {"face": "(1 0 0)", "terminations": ["4 Al, with Al at 0.68 Å beneath it as cut", "2 Al, with LaAl4 at 0.68 Å beneath it as cut"]}, "method": {"name": "r²SCAN on a slab", "program": "dft", "known_error": "In our r²SCAN tests on four faces of Fe and Ni, work functions were 0.25 to 1.0 eV too low, and Fe's mean surface energy matched measurement; other magnets' are untested."}, "notes": ["The slab was started in the crystal's magnetic order, and no other was tried at the face.", "The surface stress is rough: in our test on one face of a metal, it went from 0.8 to 1.9 N/m with the mesh and the thickness.", "The moments are sizes, for each element's outermost atoms, however deep those lie. Each is within a sphere whose radius is about 0.4 of its atom's shortest bond, so a change in that bond at the face changes the value by that alone.", "The slab's two sides differ, so its energy and stress are their means, and any pair of numbers is in the order of the terminations.", "The slab is bare and stoichiometric. A learned potential (PET-OMat) chose its cut and starting positions, from which r²SCAN relaxed it, with its middle held. A reconstruction may have been missed, and no other thickness was tried.", "The remaining notes are on the crystal's structure and ground state.", "r²SCAN puts the magnetic metals Cr, Fe and Co too low in energy beside many of their compounds, so one that has been made can seem unstable, most of all where that element is among its competing phases.", "r²SCAN can give a metal moments that are too large, or that the real one lacks, and can choose the wrong order."], "values": {"mean_surface_energy_J_per_m2": 1.11, "work_function_eV": [4.34, 3.91], "mean_tensile_surface_stress_averaged_over_directions_N_per_m": 2.4, "outer_atoms_move_out_from_slab_middle_A": [{"Al": -0.02}, {"Al": 0.02}], "moment_within_spheres_of_topmost_atoms_μB": [{"Cr": 2.45}, {"Cr": 1.64}], "their_moment_within_spheres_in_the_crystal_μB": [{"Cr": 1.76}, {"Cr": 1.76}]}, "structure": {"origin_choice": 2, "cell": {"a": 14.443}, "sites": [["La", "8a", 0.125, 0.125, 0.125], ["Cr", "16d", 0.5, 0.5, 0.5], ["Al", "16c", 0, 0, 0], ["Al", "48f", 0.4894, 0.125, 0.125], ["Al", "96g", 0.0579, 0.0579, 0.3277]], "relaxed_in": "r²SCAN", "starting_structure": "a measured one from the Crystallography Open Database", "slab": {"atoms": 92, "thickness_A": 14.4, "surface_cell": {"a": 10.21, "b": 10.21, "gamma": 90.0}}}, "ground_state": {"method": "r²SCAN", "program": "dft", "energy_above_hull_meV_per_atom": 4, "magnetic_order": "ferromagnetic"}, "notes_on_the_results": {"notes": ["The cut breaks 36.4 Al–Al (2.71 to 3.11 Å), 9.6 La–Al (3.13 to 3.23 Å) and 5.8 Cr–Al (2.56 to 2.76 Å) bonds per nm², for the two new faces together.", "Another cut of this face gives 1.12 J/m², as the mean of its two sides."]}, "run_times": {"this_property": ["The learned potential PET-OMat, first guess at the structure, which DFT may not use (46 atoms): 13 s on 4 vCPUs (AMD EPYC).", "The learned potential PET-OMat, screening and relaxations of candidate slabs, 4 runs: from 52 s (at most 96 atoms, 1 face) to 4.7 min (at most 200 atoms, 4 faces) on 16 vCPUs (Intel Xeon), summing to 7.9 min.", "r²SCAN relaxation in a fixed cell, 6 runs (92 atoms, spin-polarised, cell with vacuum): from 1.8 min (16 k-points, 5 steps) to 6.1 min (16 k-points, 8 steps) on 16 vCPUs, summing to 22 min.", "r²SCAN single point, 9 runs (spin-polarised): from 1.9 min (92 atoms, 36 k-points, cell with vacuum) to 5.3 min (92 atoms, 24 k-points, cell with vacuum) on 16 vCPUs (AMD EPYC), summing to 27 min.", "Together these used 15 vCPU-hours.", "These runs were for 6 cuts of its faces together."]}}